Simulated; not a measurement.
{"formula": "CeCuMgS3", "space_group": "P2_1/m", "property": "Bader charges", "method": {"name": "r²SCAN, with Bader's analysis of the density", "program": "our DFT code", "known_error": "In our tests on over 100 crystals, our DFT code's and VASP's mean charges of an element differed by 0.01 e in the median, and by about 0.3 e at most, in perchlorates, where our DFT code's match a calculation with all the electrons."}, "notes": ["Sites are numbered by element in the order of the structure's list, and are given only where an element's atoms differ by 0.05 e or more.", "A Bader charge is not an oxidation state: in a salt it's usually smaller, and in an alloy it also counts how the atoms share the space.", "Our own script averages the atoms' charges, and gives any maximum of the density on a bond between two like atoms of a non-metal or metalloid to those atoms.", "The remaining notes are on the crystal's structure and ground state.", "r²SCAN leaves the 4f electron of trivalent Ce at the Fermi level, which can make an insulator a metal. A partly filled 4f shell has several states in r²SCAN, and a calculation can end in one that is up to 0.1 eV per atom above the lowest.", "Beside the open 4f shell of trivalent Ce, Eu or Yb, the gap in r²SCAN usually opens at the 4f levels, and was 4 to 8 times too narrow in our tests on five oxides.", "r²SCAN can choose the wrong magnetic order, or give one to a crystal that really has none."], "caution": "The crystal's structure or ground state is in some doubt; see the notes after the results.", "structure": {"cell": {"a": 7.719, "b": 3.818, "c": 8.348, "beta": 103.67}, "sites": [["Ce", "2e", 0.1914, 0.25, 0.2397], ["Cu", "2e", 0.0851, 0.25, 0.585], ["Mg", "2e", 0.6614, 0.25, 0.155], ["S", "2e", 0.1011, 0.25, 0.864], ["S", "2e", 0.567, 0.25, 0.8416], ["S", "2e", 0.7665, 0.25, 0.4818]], "relaxed_in": "r²SCAN", "starting_structure": "a calculated one from the Alexandria database"}, "values": {"mean_charges_e": {"Ce": 1.86, "Cu": 0.4, "Mg": 1.71, "S": -1.32}, "charges_of_unlike_sites_e": {"S1": -1.35, "S2": -1.48, "S3": -1.13}, "mean_basin_volumes_Å3": {"Ce": 19.9, "Cu": 11.9, "Mg": 5.7, "S": 27.3}}, "ground_state": {"method": "r²SCAN", "program": "our DFT code", "energy_above_hull_meV_per_atom": 37, "magnetic_order": "ferromagnetic", "kind_of_order_is_decided_in_this_method": false}, "notes_on_the_results": {"notes": ["The remaining notes are on the crystal's structure and ground state.", "The magnetic order is undecided, since the lowest states are too close to rank with confidence.", "The gap depends on the order: in r²SCAN and on the same k-points, another state, with opposed spins and no net moment, has a gap that is 0.10 eV wider.", "A distortion to a lower symmetry shifts atoms by up to 0.02 Å, which is averaged out in the structure that is given."]}, "run_times": {"this_property": ["Our DFT code, r²SCAN single point with Bader charges (24 atoms, 80 k-points, spin-polarised): 8.7 min on 16 vCPUs (Intel Xeon)."]}}